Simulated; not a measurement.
{"formula": "Hf2Rh3Zn", "space_group": "P-3m1", "property": "plasma frequency and Fermi velocity", "method": {"name": "r²SCAN", "program": "The DFT code and BoltzTraP2 26.3.1", "known_error": "In our tests on 28 metals, its plasma frequencies missed the measured ones by 13% in the median and were mostly too high, most of all in the magnets Fe and FeSn, at 1.7 and 2.6 times the measured."}, "notes": ["BoltzTraP2 interpolated the bands from 2234 irreducible k-points. The sums over the Fermi surface are at 300 K, without spin–orbit coupling. The plasma frequency is Drude's, unscreened. All electrons are taken to have one mean free path λ, which isn't calculated. Correlations that make electrons heavier are left out."], "values": {"plasma_frequency_eV": 3.73, "rms_fermi_velocity_1e5_m_per_s": 3.55, "resistivity_times_mean_free_path_1e-16_ohm_m2": 13.7, "lowest_plasma_frequency_eV": 3.71, "highest_plasma_frequency_eV": 3.74, "resistivity_times_mean_free_path_along_best_axis_1e-16_ohm_m2": 13.7, "resistivity_times_mean_free_path_along_worst_axis_1e-16_ohm_m2": 13.8}, "structure": {"cell": {"a": 4.481, "c": 10.972}, "sites": [["Hf", "1a", 0, 0, 0], ["Hf", "1b", 0, 0, 0.5], ["Hf", "2d", "1/3", "2/3", 0.1832], ["Rh", "2c", 0, 0, 0.2498], ["Rh", "2d", "1/3", "2/3", 0.4219], ["Rh", "2d", "1/3", "2/3", 0.9201], ["Zn", "2d", "1/3", "2/3", 0.665]], "relaxed_in": "r²SCAN", "starting_structure": "a calculated one from the Alexandria database"}, "ground_state": {"method": "r²SCAN", "program": "dft", "energy_above_hull_meV_per_atom": 33, "magnetic_order": "none"}, "notes_on_the_results": {"notes": ["The plasma frequency is 3.74 eV in the ab plane and 3.71 along c, with a root mean square of 3.73. On their own k-mesh, these sums have 0.67 states per eV and atom at the Fermi level.", "The resistivity times λ is 13.7 × 10⁻¹⁶ Ω m² in the ab plane and 13.8 along c, with a harmonic mean of 13.7."]}, "run_times": {"this_property": ["r²SCAN single point with band energies (12 atoms, 243 k-points, bands at 60 k-points): 28 s on 4 vCPUs (Intel Xeon).", "r²SCAN single point with band energies, 10 runs (12 atoms, 243 k-points): from 7 s (bands at 119 k-points) to 47 s (bands at 745 k-points) on 16 vCPUs, summing to 4.1 min.", "BoltzTraP2, band interpolation and Boltzmann transport, 5 runs (12 atoms, 5 bands): from 4 s (60 irreducible k-points) to 34 s (2,234 irreducible k-points) on 4 vCPUs (AMD EPYC), summing to 54 s.", "Together these used 71 vCPU-minutes."]}}